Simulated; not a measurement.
{"formula": "Rh2Si", "space_group": "Pnma", "property": "relaxed structure and ground state", "method": {"name": "r²SCAN0", "program": "dft", "in_general": "The crystal is relaxed with density functional theory in a plane-wave PAW code, using r²SCAN0, a hybrid of r²SCAN with a quarter of exact exchange, with spin. DFT starts from a learned potential's guess (PET-MAD or PET-OMat) where that lies near the starting structure, and from the starting structure too where the guess goes far. A few collinear magnetic orders are tried wherever a moment survives, and the relaxation keeps the starting symmetry unless such an order lowers it. All this is at 0 K, for perfectly ordered crystals, without zero-point energy, spin–orbit coupling, a Hubbard U or long-range dispersion forces. Here r²SCAN relaxes each crystal first and searches its magnetic orders. r²SCAN0 then relaxes it again on a coarser k-mesh, and its energy is corrected to the usual mesh by the change that r²SCAN shows between the two. In HSE06, where we tested it, that leaves an error of about 2 meV per atom in an insulator, and up to 20 in a metal. Where both functionals give a crystal no moments and a gap of over 0.15 eV, and r²SCAN shows that the coarser mesh displaces its structure, that is corrected in the same way."}, "notes": ["r²SCAN0 began from r²SCAN's result, and ran on a coarser k-mesh. Its energy is corrected to the usual mesh by the change that r²SCAN shows between the two, which in a metal leaves it uncertain by 5 to 20 meV per atom."], "caution": "Some of these results are doubtful; see the notes after them.", "values": {"volume_Å3_per_atom": 12.78, "density_g_per_cm3": 10.13, "formation_energy_eV_per_atom": -1.01, "band_gap_eV": 0.0, "magnetic_order": "ferromagnetic", "net_spin_moment_μB_per_formula_unit": 0.53, "largest_atomic_spin_moment_μB": 0.42}, "structure": {"cell": {"a": 5.353, "b": 3.912, "c": 7.324}, "sites": [["Rh", "4c", 0.0273, 0.25, 0.1997], ["Rh", "4c", 0.1617, 0.25, 0.5712], ["Si", "4c", 0.2208, 0.25, 0.8958]], "relaxed_in": "r²SCAN0", "starting_structure": "a calculated one from the Materials Project", "before_relaxation": {"space_group": "Pnma", "cell": {"a": 5.457, "b": 3.926, "c": 7.376}, "sites": [["Rh", "4c", 0.027, 0.25, 0.1964], ["Rh", "4c", 0.159, 0.25, 0.5699], ["Si", "4c", 0.2232, 0.25, 0.8937]]}}, "notes_on_the_results": {"notes": ["Relaxed Rh₂Si: space group Pnma, 12 atoms in the primitive cell, 12.78 Å³ per atom, 10.13 g/cm³", "Neighbours: Rh1 has 5 Si (1 at 2.45, 2 at 2.47 and 2 at 2.78 Å) and 8 Rh at 2.74 to 2.81 Å. Rh2 has 5 Si (4 at 2.37 to 2.42 and 1 at 3.00 Å) and 8 Rh at 2.74 to 2.81 Å. Si has 10 Rh (7 at 2.37 to 2.47 and 3 at 2.78 to 3.00 Å). The shortest Si–Si distance is 3.42 Å.", "Formation energy: −1.010 eV per atom, from fcc Rh (space group Fm-3m) and Si (space group Fd-3m).", "Magnetism: ferromagnetic, with a net moment of 0.53 μB per formula unit (μ₀M = 0.160 T). The moments within atomic spheres, whose radii are about 0.4 of each atom's shortest bond and so grow with it, are Rh1 0.42, Rh2 0.22, Si −0.04 μB. r²SCAN gives smaller moments or none. These came from a start with parallel high spins in r²SCAN0, which ended 12 meV per atom below its run from r²SCAN's state, before any atom moved. Opposed spins of that size weren't tried, so they may lie lower.", "The d or f electrons can settle in several states. Started with a U on them, they end 12 meV per atom lower than from the usual start, before r²SCAN0 moves any atom, and that state is given. The U itself isn't in the result. In a metal so small a difference may come from the coarse k-mesh, so the other state may be the lower. In a magnetic alloy or element, r²SCAN0 has several states of the d orbitals, and one of lower symmetry may lie below this one. In our tests in HSE06 one did in four of eight such metals, by 0.04 to 0.21 eV per atom.", "r²SCAN had relaxed the crystal to 13.13 Å³ per atom.", "Band gap (r²SCAN0): none, so it is a metal."], "on_the_method": {"caveats": ["The U itself isn't in the result. In a metal so small a difference may come from the coarse k-mesh, so the other state may be the lower. In a magnetic alloy or element, r²SCAN0 has several states of the d orbitals, and one of lower symmetry may lie below this one. In our tests in HSE06 one did in four of eight such metals, by 0.04 to 0.21 eV per atom."]}}, "run_times": {"this_calculation": ["r²SCAN single point, 13 runs (12 atoms): from 5 s (108 k-points) to 20 s (540 k-points) on 4 vCPUs (AMD EPYC), summing to 2.9 min.", "r²SCAN single point, 4 runs (12 atoms): from 6 s (210 k-points, spin-polarised, light settings) to 16 s (600 k-points) on 16 vCPUs, summing to 45 s.", "r²SCAN relaxation (12 atoms, 240 k-points, 7 steps): 7 s on 16 vCPUs (AMD EPYC).", "r²SCAN0 single point, 3 runs (12 atoms, 108 k-points): from 1.9 min to 9.3 min (spin-polarised) on 16 vCPUs, summing to 20 min.", "r²SCAN0 relaxation, 2 runs (12 atoms, 108 k-points): 14 min (spin-polarised, 6 steps) and 16 min (8 steps) on 16 vCPUs.", "Together these used 14 vCPU-hours."]}}